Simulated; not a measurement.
{"material": "amorphous SrTiO₃", "defect": "W in place of Ti", "method": "These results are calculated by density functional theory, in the hybrid HSE06 unless a key names another functional. The film is modelled by 6 periodic cells, with no surface, which were chosen from 8 for a low energy and a wide gap. First the learned potential PET-MAD-S 1.6 quenched them from the melt at about 60 K/ps, with springs to keep hot anions from pairing. r²SCAN then aged each by keeping whichever of over 100 local disturbances lowered it, and r²SCAN+rVV10 relaxed it to zero stress. Plain r²SCAN then relaxed its atoms once more. Each site is a random Ti atom of a cell. The film only relaxes about the defect, and isn't melted or annealed with it, so an impurity that was there during growth may be bonded otherwise. Our plane-wave PAW DFT code relaxed each charge at fixed volume and spin, first in r²SCAN (500 eV) from distorted starts and from the neighbouring charges' structures, and then in HSE06 (450 eV) from the best of those, at Γ. Spin–orbit coupling and zero-point motion are left out. Charged cells have Kumagai and Oba's correction, and vertical levels that of Gake et al., both in our own code, with the film's dielectric constants from perturbation theory in r²SCAN, at Γ in one to three of its cells.", "known_error": "In our tests, mostly on vacancies, H and main-group guests in oxides and nitrides, a site's thermodynamic level in HSE06 moved by 0.05 eV in VASP at the same structures (root mean square), by 0.2 in a cell four times as large, and by 0.2 with 60% more starts, which moved a mean of six sites by 0.1. Most hardly moved, and a few by 1 eV or more. Those starts moved HSE06's vertical levels by 0.4 eV, and formation energies in both HSE06 and r²SCAN by 0.2, apart from two sites in Si₃N₄. Where we compared them, HSE06's gaps of such cells lay from about 1.5 eV under measured ones (SiO₂ and AlN) to about 1 over (Nb₂O₅), so whether a level near an edge is in a real film's gap isn't settled.", "check_against_measurements": "In HSE06, eleven vertical levels in amorphous oxides were 0.9 eV from measured absorption, photoemission and detrapping energies (root mean square), which misses our bar of 0.6, though an absorption also has the attraction that these leave out. The error in a change was 1.2 eV, against 2.1 for predicting none. HSE06's thermodynamic levels in two silicate glasses failed against redox potentials in melts: under 80% of pairs were in order, and changes were worse than predicting none. A melt compensates each charge and these cells don't, and the errors follow the defect's charge, by about 1 eV for each unit.", "definitions": "A level is the Fermi level at which two relaxed charges are equal in energy, whatever barrier lies between them. A vertical level keeps the atoms of its first charge, and has no attraction between electron and hole. Each method's edges are its own highest filled and lowest empty levels of the same cell with nothing added. They can be tail states, and they and the film's own traps can lie on the miscoordinated atoms that a fast quench leaves. U is the level at which a charge gains an electron less that at which it loses one. It is given only at sites where every carrier is on or beside the defect, and the spin on the W changes in both steps with no bond between anions made or broken, so its mean needn't be the difference of the mean levels. A carrier counts as spread if under about half of it lies in a sphere of 15 atoms' volume. So small a cell can't hold a shallow, hydrogen-like state. A state with no unpaired electron is spin-restricted. Each method has its own state of each charge, which is the lowest that it found, except that one with a spread carrier has to be 0.7 eV lower to count, and one with a carrier trapped elsewhere 0.5 eV. Charges that weren't tried can be lower, as the film itself can trap further carriers. A bond is any contact within 0.45 Å of the covalent radii's sum that no third atom bridges at over 80°. Formation energies have the Fermi level at the method's own valence edge, and exchange atoms with bcc W and ω-Ti. They leave out what the glass itself gained, where undoing the defect shows a gain. If the W held all the change, its formal valence would be the charge plus 4. An atom's spin or share is that in its Voronoi cell.", "charges_tried": ["+2", "+1", "0", "−1"], "site": "3 of 6", "place_angstrom": [11.38, 2.72, 5.44], "bonds_of_the_Ti_that_was_there_in_r2scan": "O at 1.76, O at 1.76, O at 1.95, O at 1.96, O at 2.15 Å", "the_host_cells_atoms_by_number_of_bonds_in_r2scan": {"O": {"3": 5, "4": 50, "5": 7, "6": 1}, "Sr": {"6": 7, "7": 8, "8": 5, "9": 1}, "Ti": {"4": 3, "5": 11, "6": 7}}, "structure_before_relaxing_made_from_the_r2scan_host": {"lattice_angstrom": [[11.276, 0.061, 0.362], [0.058, 11.04, -0.125], [0.376, -0.13, 12.025]], "positions_angstrom": {"O1": [2.14, 9.88, 2.9], "O2": [3.63, 4.56, 11.23], "O3": [3.22, 4.97, 8.41], "O4": [2.1, 11.0, 0.43], "O5": [11.29, 9.67, 11.74], "O6": [5.73, 1.64, 10.66], "O7": [7.1, 1.14, 0.83], "O8": [6.98, 6.11, 3.68], "O9": [2.59, 9.4, 5.46], "O10": [4.28, 10.55, 9.58], "O11": [4.63, 5.08, 3.17], "O12": [5.54, 3.71, 0.81], "O13": [1.53, 6.75, 10.02], "O14": [5.35, 9.68, 12.7], "O15": [8.97, 7.04, 8.96], "O16": [0.37, 9.31, 8.55], "O17": [8.07, 4.92, 1.52], "O18": [10.39, 0.98, 8.86], "O19": [9.94, 7.05, 2.75], "O20": [-0.15, 11.78, 5.2], "O21": [0.63, 2.52, 0.6], "O22": [6.67, 8.73, 8.62], "O23": [0.37, 2.01, 3.26], "O24": [2.42, 8.28, 0.55], "O25": [10.29, 5.78, 11.93], "O26": [4.2, 2.72, 5.02], "O27": [6.93, 2.51, 6.36], "O28": [7.71, 4.92, 7.4], "O29": [10.54, 0.25, 1.98], "O30": [6.43, 3.23, 3.22], "O31": [10.13, 1.13, 11.49], "O32": [0.64, 5.27, 1.4], "O33": [10.93, 3.56, 9.68], "O34": [10.04, 6.41, 5.45], "O35": [6.11, 11.62, 7.82], "O36": [1.06, 6.45, 7.1], "O37": [7.2, 9.19, 2.48], "O38": [3.29, 2.39, 9.82], "O39": [5.06, 2.98, 8.04], "O40": [6.09, 7.84, 5.69], "O41": [0.86, 4.46, 4.18], "O42": [3.58, 0.94, 7.33], "O43": [8.44, 3.21, 11.34], "O44": [5.76, 6.49, 1.13], "O45": [10.09, 4.33, 3.09], "O46": [8.73, 1.11, 3.95], "O47": [5.36, 5.22, 5.94], "O48": [4.18, 8.35, 2.67], "O49": [6.08, 4.64, 9.6], "O50": [1.18, 0.4, 10.26], "O51": [10.3, 9.67, 4.11], "O52": [8.26, 2.51, 8.84], "O53": [4.23, 1.44, 2.59], "O54": [9.02, 9.31, 6.89], "O55": [5.28, 0.24, 5.3], "O56": [1.52, 2.73, 6.12], "O57": [1.11, 7.37, 3.73], "O58": [2.7, 3.57, 2.29], "O59": [9.91, 3.28, 6.23], "O60": [3.58, 7.83, 8.31], "O61": [3.52, 6.88, 4.87], "O62": [9.04, 9.82, 9.95], "O63": [7.53, 8.25, 11.92], "Sr64": [7.97, 4.18, 5.0], "Sr65": [3.69, 2.02, 12.33], "Sr66": [10.15, 5.21, 7.72], "Sr67": [8.67, 10.24, 0.58], "Sr68": [9.08, 2.47, 1.73], "Sr69": [6.44, 10.2, 10.55], "Sr70": [2.88, 4.71, 5.82], "Sr71": [5.87, 6.55, 7.92], "Sr72": [1.45, 1.84, 8.29], "Sr73": [8.78, 0.91, 6.92], "Sr74": [6.44, 11.49, 3.05], "Sr75": [0.22, 8.78, 1.76], "Sr76": [10.63, 7.65, 10.56], "Sr77": [1.16, 4.5, 11.0], "Sr78": [7.72, 5.71, 11.25], "Sr79": [2.66, 0.68, 4.68], "Sr80": [0.17, 8.72, 6.07], "Sr81": [8.3, 8.18, 4.55], "Sr82": [3.26, 5.99, 1.32], "Sr83": [2.47, 9.2, 10.27], "Sr84": [4.75, 9.56, 6.96], "Ti85": [6.33, 5.07, 2.27], "Ti86": [11.11, 6.03, 4.12], "Ti87": [0.38, 0.63, 0.08], "Ti88": [5.36, 6.47, 4.74], "Ti89": [2.29, 6.6, 8.41], "Ti90": [4.55, 3.09, 3.28], "Ti91": [6.87, 2.4, 11.86], "Ti92": [0.91, 3.57, 2.28], "Ti93": [6.06, 8.39, 1.34], "Ti94": [9.81, 5.61, 1.68], "Ti95": [2.75, 8.32, 4.05], "Ti96": [10.36, 0.39, 3.93], "Ti97": [4.26, 4.02, 9.63], "Ti98": [9.67, 2.36, 10.08], "Ti99": [4.56, 1.1, 8.98], "Ti100": [6.92, 3.5, 8.09], "Ti101": [8.45, 8.73, 8.5], "Ti102": [3.23, 9.59, 1.41], "Ti103": [5.26, 1.64, 6.4], "Ti104": [10.87, 10.64, 9.9], "W105": [11.38, 2.72, 5.44]}}, "gap_in_hse06_ev": 4.63, "gap_in_r2scan_ev": 3.29, "levels": [{"charges": "+2/+1", "above_valence_edge_in_hse06_ev": 3.1, "below_conduction_edge_in_hse06_ev": 1.53, "above_valence_edge_in_r2scan_ev": 2.33}, {"charges": "+1/0", "above_valence_edge_in_hse06_ev": 3.57, "below_conduction_edge_in_hse06_ev": 1.06, "above_valence_edge_in_r2scan_ev": 2.67}, {"charges": "0/−1", "above_valence_edge_in_hse06_ev": 4.24, "below_conduction_edge_in_hse06_ev": 0.39, "above_valence_edge_in_r2scan_ev": 3.31}], "vertical_levels": [{"from_charge": "+2", "to_charge": "+1", "above_valence_edge_in_hse06_ev": 4.23, "below_conduction_edge_in_hse06_ev": 0.4}, {"from_charge": "+1", "to_charge": "+2", "above_valence_edge_in_hse06_ev": 1.95, "below_conduction_edge_in_hse06_ev": 2.68}, {"from_charge": "0", "to_charge": "+1", "above_valence_edge_in_hse06_ev": 2.18, "below_conduction_edge_in_hse06_ev": 2.45}, {"from_charge": "−1", "to_charge": "0", "above_valence_edge_in_hse06_ev": 3.31, "below_conduction_edge_in_hse06_ev": 1.32}], "u_by_charge_in_hse06_ev": {"+1": 0.47, "0": 0.67}, "states_in_hse06": [{"charge": "+2", "unpaired_electrons": 0, "lowest_of_the_charges_tried_at_fermi_levels": "below 3.10 eV", "formation_energy_in_r2scan_ev": -0.48, "correction_included_in_hse06_ev": 0.63, "bonds_of_the_added_W": "O at 1.75, O at 1.76, O at 1.87, O at 1.90, O at 1.98 Å", "unpaired_electrons_tried_in_either_method": [0], "starts": {"HSE06": 1, "r²SCAN": 6}, "largest_force_ev_per_angstrom": 0.049, "relaxed_positions_of_atoms_that_moved_over_0.15_angstrom": {"O20": [-0.29, 11.98, 5.23], "O59": [9.92, 3.47, 6.11], "Sr64": [7.8, 4.23, 5.01], "Sr73": [8.59, 0.75, 7.06], "Sr79": [2.82, 0.58, 4.6]}}, {"charge": "+1", "unpaired_electrons": 1, "carriers": "on or beside the defect", "lowest_of_the_charges_tried_at_fermi_levels": "above 3.10 eV and below 3.57 eV", "formation_energy_in_r2scan_ev": 1.85, "correction_included_in_hse06_ev": 0.2, "bonds_of_the_added_W": "O at 1.77, O at 1.82, O at 1.93, O at 1.97, O at 2.07 Å", "atoms_with_most_spin": [{"atom": "W105", "spin": 0.69}], "unpaired_electrons_tried_in_either_method": [1], "starts": {"HSE06": 1, "r²SCAN": 8}, "largest_force_ev_per_angstrom": 0.019, "relaxed_positions_of_atoms_that_moved_over_0.15_angstrom": {"Sr64": [7.82, 4.23, 5.02], "Sr73": [8.68, 0.82, 7.0]}}, {"charge": "0", "unpaired_electrons": 0, "carriers": "on or beside the defect", "lowest_of_the_charges_tried_at_fermi_levels": "above 3.57 eV and below 4.24 eV", "formation_energy_in_r2scan_ev": 4.52, "bonds_of_the_added_W": "O at 1.79, O at 1.81, O at 1.94, O at 2.02, O at 2.08 Å", "other_minima": [{"uncorrected_energy_over_this_in_hse06_ev": 0.03, "unpaired_electrons": 2, "carriers": "some trapped elsewhere in the film"}], "unpaired_electrons_tried_in_either_method": [0, 2], "starts": {"HSE06": 2, "r²SCAN": 9}, "largest_force_ev_per_angstrom": 0.02, "relaxed_positions_of_atoms_that_moved_over_0.15_angstrom": {"O20": [-0.28, 11.88, 5.19], "O23": [0.42, 1.8, 3.22], "O41": [0.88, 4.65, 4.43], "O56": [1.61, 2.6, 5.93], "O58": [2.68, 3.56, 2.47], "O59": [9.92, 3.39, 6.06], "Ti92": [0.85, 3.58, 2.5], "W105": [11.43, 2.81, 5.25]}}, {"charge": "−1", "unpaired_electrons": 1, "carriers": "on or beside the defect", "lowest_of_the_charges_tried_at_fermi_levels": "above 4.24 eV", "formation_energy_in_r2scan_ev": 7.83, "correction_included_in_hse06_ev": 0.0, "bonds_of_the_added_W": "O at 1.84, O at 1.87, O at 1.93, O at 2.10, O at 2.11 Å", "atoms_with_most_spin": [{"atom": "W105", "spin": 0.84}, {"atom": "Ti92", "spin": -0.23, "from_the_added_atom_angstrom": 2.6, "bonds": "O at 1.86, O at 1.98, O at 2.10, O at 2.12, O at 2.18, O at 2.27 Å"}], "other_minima": [{"uncorrected_energy_over_this_in_hse06_ev": -0.3, "unpaired_electrons": 1, "carriers": "some trapped elsewhere in the film"}, {"uncorrected_energy_over_this_in_hse06_ev": -0.25, "unpaired_electrons": 3, "carriers": "some trapped elsewhere in the film"}, {"uncorrected_energy_over_this_in_hse06_ev": 0.28, "unpaired_electrons": 3}], "unpaired_electrons_tried_in_either_method": [1, 3], "starts": {"HSE06": 4, "r²SCAN": 12}, "largest_force_ev_per_angstrom": 0.025, "relaxed_positions_of_atoms_that_moved_over_0.15_angstrom": {"O15": [9.01, 7.11, 8.83], "O23": [0.47, 1.77, 3.2], "O34": [10.05, 6.56, 5.43], "O41": [0.81, 4.66, 4.42], "O56": [1.61, 2.6, 6.03], "O58": [2.71, 3.59, 2.44], "Ti92": [0.86, 3.6, 2.52], "W105": [11.47, 2.76, 5.23]}}]}